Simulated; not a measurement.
{"formula": "C17H13Cl2NO4", "space_group": "P-1", "property": "Bader charges", "method": {"name": "r²SCAN+rVV10, with Bader's analysis of the density", "program": "our DFT code", "known_error": "In our tests on over 100 crystals, our DFT code's and VASP's mean charges of an element differed by 0.01 e in the median, and by about 0.3 e at most, in perchlorates, where our DFT code's match a calculation with all the electrons."}, "notes": ["Sites are numbered by element in the order of the structure's list, and are given only where an element's atoms differ by 0.05 e or more.", "A Bader charge is not an oxidation state: in a salt it's usually smaller, and in an alloy it also counts how the atoms share the space.", "Our own script averages the atoms' charges, and gives any maximum of the density on a bond between two like atoms of a non-metal or metalloid to those atoms.", "The remaining notes are on the crystal's structure and ground state.", "In a crystal of molecules, the gap in r²SCAN+rVV10 was typically 35 to 45% narrower than by G₀W₀ in our tests."], "structure": {"cell": {"a": 7.65, "b": 7.99, "c": 13.688, "alpha": 100.44, "beta": 102.77, "gamma": 104.76}, "sites": [["C", "2i", 0.0101, 0.2055, 0.1494], ["C", "2i", 0.0162, 0.0153, 0.2681], ["C", "2i", 0.0819, 0.3793, 0.1325], ["C", "2i", 0.0897, 0.1784, 0.2457], ["C", "2i", 0.1356, 0.1175, 0.8024], ["C", "2i", 0.1432, 0.9293, 0.9228], ["C", "2i", 0.1665, 0.3879, 0.5644], ["C", "2i", 0.2139, 0.0873, 0.8969], ["C", "2i", 0.2163, 0.5132, 0.2066], ["C", "2i", 0.2347, 0.5469, 0.7322], ["C", "2i", 0.2744, 0.694, 0.1881], ["C", "2i", 0.3062, 0.4902, 0.3117], ["C", "2i", 0.3532, 0.3939, 0.575], ["C", "2i", 0.3802, 0.9208, 0.6264], ["C", "2i", 0.4234, 0.5619, 0.7494], ["C", "2i", 0.4887, 0.9894, 0.2663], ["C", "2i", 0.4843, 0.4832, 0.6696], ["H", "2i", 0.02, 0.4034, 0.0589], ["H", "2i", 0.0604, 0.3207, 0.491], ["H", "2i", 0.1321, 0.5748, 0.3766], ["H", "2i", 0.1931, 0.2421, 0.7836], ["H", "2i", 0.2049, 0.9061, 0.9964], ["H", "2i", 0.1836, 0.6054, 0.7936], ["H", "2i", 0.2581, 0.9696, 0.6137], ["H", "2i", 0.3314, 0.7763, 0.6156], ["H", "2i", 0.3642, 0.0339, 0.2514], ["H", "2i", 0.394, 0.3309, 0.5106], ["H", "2i", 0.4428, 0.9905, 0.7945], ["H", "2i", 0.453, 0.9478, 0.5682], ["H", "2i", 0.4781, 0.3656, 0.1759], ["O", "2i", 0.1905, 0.7402, 0.1167], ["O", "2i", 0.2368, 0.3007, 0.3172], ["O", "2i", 0.2718, 0.5944, 0.3911], ["O", "2i", 0.429, 0.8003, 0.2614], ["N", "2i", 0.1064, 0.4617, 0.6411], ["Cl", "2i", 0.1178, 0.9802, 0.3853], ["Cl", "2i", 0.411, 0.2537, 0.9808]], "relaxed_in": "r²SCAN+rVV10", "starting_structure": "a measured one from the Crystallography Open Database"}, "values": {"mean_charges_e": {"C": 0.29, "H": 0.12, "O": -1.17, "N": -1.33, "Cl": -0.23}, "charges_of_unlike_sites_e": {"C1": 0.02, "C2": 0.08, "C3": -0.02, "C4": 0.6, "C5": 0.07, "C6": 0.02, "C7": 0.56, "C8": 0.06, "C9": -0.04, "C10": 0.52, "C11": 1.66, "C12": 1.05, "C13": 0.01, "C14": 0.0, "C15": -0.04, "C16": 0.44, "C17": 0.0, "H1": 0.13, "H2": 0.08, "H3": 0.63, "H4": 0.11, "H5": 0.14, "H6": 0.07, "H7": 0.02, "H8": 0.03, "H9": 0.05, "H10": 0.12, "H11": 0.04, "H12": 0.03, "H13": 0.09, "O1": -1.23, "O2": -1.11, "O3": -1.2, "O4": -1.15}, "mean_basin_volumes_Å3": {"C": 9.4, "H": 6.1, "O": 15.2, "N": 15.0, "Cl": 30.5}}, "ground_state": {"method": "r²SCAN+rVV10", "program": "our DFT code", "energy_above_hull_meV_per_atom": 294, "magnetic_order": "none"}, "notes_on_the_results": {"notes": ["The remaining notes are on the crystal's structure and ground state.", "Its volume ends 7% smaller than in the measured structure from which it began. The calculation leaves out thermal and zero-point expansion."]}, "run_times": {"this_property": ["Our DFT code, r²SCAN+rVV10 single point with Bader charges (74 atoms, 64 k-points): 93 s on 16 vCPUs (Intel Xeon)."]}}